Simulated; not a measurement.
{"formula": "HgCd4Te5", "space_group": "R3m", "property": "surface energy and band edges", "of": {"face": "(1 0 -1 1)", "terminations": ["Te, with Cd at 0.20 Å, Te at 0.80 Å, Cd at 1.00 Å, Te at 1.59 Å, Cd at 1.79 Å, Te at 2.39 Å and Hg at 2.59 Å beneath it as cut", "Cd, with Te at 0.20 Å and Hg at 0.80 Å beneath it as cut"]}, "method": {"name": "r²SCAN+rVV10 on a slab", "program": "dft"}, "notes": ["The cut breaks 5.8 Cd–Te (2.82 Å) and 2.3 Hg–Te (2.83 Å) bonds per nm², for the two new faces together.", "The slab's two sides differ, so its energy and stress are their means, and any pair of numbers is in the order of the terminations.", "The slab is bare and stoichiometric. A learned potential (PET-OMat) chose its cut.", "The values leave out spin–orbit coupling.", "The remaining notes are on the crystal's structure and ground state.", "The ground state's two gaps alone don't show whether spin–orbit coupling has inverted the bands.", "Without spin–orbit coupling, a narrow gap in r²SCAN+rVV10 of a compound of Sb, Te, Hg or Tl can be too wide as well as too narrow.", "With spin–orbit coupling a gap in r²SCAN+rVV10 is usually too narrow, unless the bands are inverted, so it needn't be nearer the real one than the gap without."], "caution": "Some of these results are doubtful; see the notes after them.", "structure": {"cell": {"a": 4.61, "c": 56.435}, "sites": [["Hg", "3a", 0, 0, 0], ["Cd", "3a", 0, 0, 0.2], ["Cd", "3a", 0, 0, 0.3999], ["Cd", "3a", 0, 0, 0.5999], ["Cd", "3a", 0, 0, 0.8], ["Te", "3a", 0, 0, 0.0501], ["Te", "3a", 0, 0, 0.25], ["Te", "3a", 0, 0, 0.45], ["Te", "3a", 0, 0, 0.6499], ["Te", "3a", 0, 0, 0.85]], "relaxed_in": "r²SCAN+rVV10", "starting_structure": "a calculated one from the Alexandria database", "slab": {"atoms": 50, "thickness_A": 19.9, "surface_cell": {"a": 4.61, "b": 19.0, "gamma": 97.0}}}, "values": {"mean_surface_energy_J_per_m2": null, "ionisation_energy_eV": null, "electron_affinity_eV": null}, "ground_state": {"method": "r²SCAN+rVV10", "program": "dft", "energy_above_hull_meV_per_atom": 2, "magnetic_order": "none"}, "notes_on_the_results": {"notes": ["As cut, the slab has an electric field inside, from a polar cut or from charge that passes between its sides, and it wasn't relaxed. Another termination of this face needn't have one. Such a field tilts a slab's levels, and makes its energy depend on its thickness. So its figures are unreliable, and none is given as a value."], "on_the_method": {"known_error": "None applies, since it gives no value."}}, "run_times": {"this_property": ["The learned potential PET-OMat, first guess at the structure, which DFT may not use (10 atoms): 9 s on 4 vCPUs (AMD EPYC).", "The learned potential PET-OMat, screening and relaxations of candidate slabs, 4 runs (at most 128 atoms): from 74 s (1 face) to 8.1 min (14 faces) on 16 vCPUs (AMD EPYC), summing to 12 min.", "r²SCAN+rVV10 relaxation in a fixed cell, 2 runs (50 atoms, cell with vacuum): 6 s (5 k-points, 4 steps) and 6 s (6 k-points, 5 steps) on one H100 GPU.", "r²SCAN+rVV10 relaxation in a fixed cell (50 atoms, 6 k-points, cell with vacuum, 6 steps): 2.3 min on 16 vCPUs (AMD EPYC).", "r²SCAN+rVV10 single point, 4 runs: from 29 s (10 atoms, 120 k-points) to 11 min (50 atoms, 8 k-points, cell with vacuum) on 4 vCPUs, summing to 20 min.", "r²SCAN+rVV10 single point (10 atoms, 105 k-points): 18 s on 16 vCPUs (AMD EPYC).", "r²SCAN+rVV10 single point (50 atoms, 8 k-points, cell with vacuum): 5 s on one H100 GPU.", "r²SCAN+rVV10 relaxation in a fixed cell, 3 runs (80 atoms, cell with vacuum): from 3.0 min (6 k-points, 6 steps) to 6.7 min (6 k-points, 7 steps) on 16 vCPUs (AMD EPYC), summing to 13 min.", "r²SCAN+rVV10 single point, 20 runs: from 24 s (50 atoms, 3 k-points, cell with vacuum) to 12 min (100 atoms, 18 k-points, cell with vacuum) on 16 vCPUs (AMD EPYC), summing to 56 min.", "r²SCAN+rVV10 single point (10 atoms, 126 k-points): 56 s on 4 vCPUs (AMD EPYC).", "r²SCAN+rVV10 single point (160 atoms, 12 k-points, cell with vacuum): 16 min on 32 vCPUs (Intel Xeon).", "r²SCAN+rVV10 single point with band energies, 3 runs (80 atoms, cell with vacuum): from 4.5 min (8 k-points, bands at 11 k-points) to 5.6 min (7 k-points, bands at 13 k-points) on 16 vCPUs (AMD EPYC), summing to 15 min.", "r²SCAN+rVV10 single point with band energies, 2 runs (10 atoms, bands at 1 k-point): 14 s (49 k-points) and 16 s (64 k-points) on 4 vCPUs (AMD EPYC).", "HSE06 single point (10 atoms, 49 k-points): 19 s on 16 vCPUs (AMD EPYC).", "HSE06 single point, 3 runs (50 atoms, cell with vacuum): from 4.4 min to 6.1 min (both of those: 3 k-points) on 16 vCPUs (AMD EPYC), summing to 16 min.", "Together these used 41 vCPU-hours and 18 s of an H100.", "These runs were for 6 cuts of its faces together."]}}